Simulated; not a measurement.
{"series": "A free film of polar orthorhombic (Pca2₁) HfO2 with (001) faces, 6 layers of cations thick, at its crystal's own lattice, with n × (H2O taken up) on each face of the cell, with 1 × (H⁺ taken off on the polarisation's positive face and H⁺ added on its negative one) in the cell", "what_changes": "the number n", "about": "These values are gathered from the members' own records, and the series may have further members that aren't given here. A pair of members is compared in the methods that have both. The methods disagree on it if two put it in opposite orders, each by more than any stated margin, and it's otherwise too close to tell if one is within that margin. Signs are counted likewise. A percentage is null where the mean size is within the margin. Agreement between methods doesn't show that they're right.", "quantities": [{"quantity": "the mean surface energy of its two faces, against free H2O at 0 K, in J/m²", "methods_and_checks": ["Single points, in VASP unless another code is named, on r²SCAN+rVV10 structures that the learned potential PET-MAD searched, at 0 K with static nuclei. One-shot HSE06 is HSE06's energy and levels on r²SCAN+rVV10's orbitals, without self-consistency. It hasn't been checked against measurements. A search with twice the effort, from another seed, found a lower form, by over 0.02 J/m², in 3 of 34 films with an ending or moved ions that keep their phase. The largest gain was 0.09 J/m², or 8% of their mean surface energy. The records give the forms so found, but a film with no such start may have missed as much."], "members": [{"member": "n = 1", "r²SCAN+rVV10": 0.913, "r²SCAN": 0.76, "PBEsol": 0.688, "LDA": 0.663, "one-shot HSE06": 0.734, "HSE06": 0.728}, {"member": "n = 2", "r²SCAN+rVV10": -0.182, "r²SCAN": -0.226, "PBEsol": -0.293, "LDA": -0.626, "one-shot HSE06": -0.096, "HSE06": -0.101}, {"member": "n = 3", "note": "The first empty level of the film lies so near the vacuum's that it may be a state of the vacuum. Some of its molecules are on no cation, and its levels depend on how those are turned, so they aren't compared.", "r²SCAN+rVV10": -0.576, "r²SCAN": -0.561, "PBEsol": -0.659, "LDA": -1.141, "one-shot HSE06": -0.369, "HSE06": -0.377}, {"member": "n = 4", "note": "Some of its molecules are on no cation, and its levels depend on how those are turned, so they aren't compared.", "r²SCAN+rVV10": -1.077, "r²SCAN": -0.992, "PBEsol": -1.132, "LDA": -1.805, "one-shot HSE06": -0.721, "HSE06": -0.734}], "agreement": {"margin": 0.02, "all methods": {"on_each_member's_sign": {"agree": 4, "disagree": 0}, "on_each_pair's_order": {"agree": 6, "disagree": 0}}, "r²SCAN against r²SCAN+rVV10": {"on_each_member's_sign": {"agree": 4, "disagree": 0}, "on_each_pair's_order": {"agree": 6, "disagree": 0}, "mean_difference": -0.0243, "mean_absolute_difference_as_percent_of_the_mean_size": 10.8, "mean_absolute_difference_in_changes_between_members_as_percent_of_their_mean_size": 12.1}, "PBEsol against r²SCAN+rVV10": {"on_each_member's_sign": {"agree": 4, "disagree": 0}, "on_each_pair's_order": {"agree": 6, "disagree": 0}, "mean_difference": -0.119, "mean_absolute_difference_as_percent_of_the_mean_size": 17.2, "mean_absolute_difference_in_changes_between_members_as_percent_of_their_mean_size": 8.5}, "LDA against r²SCAN+rVV10": {"on_each_member's_sign": {"agree": 4, "disagree": 0}, "on_each_pair's_order": {"agree": 6, "disagree": 0}, "mean_difference": -0.497, "mean_absolute_difference_as_percent_of_the_mean_size": 72.3, "mean_absolute_difference_in_changes_between_members_as_percent_of_their_mean_size": 24.4}, "one-shot HSE06 against r²SCAN+rVV10": {"on_each_member's_sign": {"agree": 4, "disagree": 0}, "on_each_pair's_order": {"agree": 6, "disagree": 0}, "mean_difference": 0.117, "mean_absolute_difference_as_percent_of_the_mean_size": 30.1, "mean_absolute_difference_in_changes_between_members_as_percent_of_their_mean_size": 27.1}, "HSE06 against r²SCAN+rVV10": {"on_each_member's_sign": {"agree": 4, "disagree": 0}, "on_each_pair's_order": {"agree": 6, "disagree": 0}, "mean_difference": 0.109, "mean_absolute_difference_as_percent_of_the_mean_size": 29.4, "mean_absolute_difference_in_changes_between_members_as_percent_of_their_mean_size": 26.7}}}, {"quantity": "the film's energy over the compound's usual crystal, against free H2O at 0 K, in meV per cation", "methods_and_checks": ["Single points, in VASP unless another code is named, on r²SCAN+rVV10 structures that the learned potential PET-MAD searched, at 0 K with static nuclei. One-shot HSE06 is HSE06's energy and levels on r²SCAN+rVV10's orbitals, without self-consistency. It hasn't been checked against measurements. A search with twice the effort, from another seed, found a lower form, by over 0.02 J/m², in 3 of 34 films with an ending or moved ions that keep their phase. The largest gain was 0.09 J/m², or 8% of their mean surface energy. The records give the forms so found, but a film with no such start may have missed as much."], "members": [{"member": "n = 1", "r²SCAN+rVV10": 293.5, "r²SCAN": 268.9, "PBEsol": 247.4, "LDA": 229.3, "one-shot HSE06": 272.0, "HSE06": 270.8}, {"member": "n = 2", "r²SCAN+rVV10": -4.8, "r²SCAN": 0.2, "PBEsol": -20.0, "LDA": -122.0, "one-shot HSE06": 45.7, "HSE06": 44.9}, {"member": "n = 3", "note": "The first empty level of the film lies so near the vacuum's that it may be a state of the vacuum. Some of its molecules are on no cation, and its levels depend on how those are turned, so they aren't compared.", "r²SCAN+rVV10": -112.2, "r²SCAN": -91.1, "PBEsol": -119.6, "LDA": -262.4, "one-shot HSE06": -28.8, "HSE06": -30.4}, {"member": "n = 4", "note": "Some of its molecules are on no cation, and its levels depend on how those are turned, so they aren't compared.", "r²SCAN+rVV10": -248.8, "r²SCAN": -208.6, "PBEsol": -248.5, "LDA": -443.3, "one-shot HSE06": -124.5, "HSE06": -127.6}], "agreement": {"margin": 3.0, "all methods": {"on_each_member's_sign": {"agree": 3, "disagree": 1}, "on_each_pair's_order": {"agree": 6, "disagree": 0}}, "r²SCAN against r²SCAN+rVV10": {"on_each_member's_sign": {"agree": 3, "disagree": 0, "too_close_to_tell": 1}, "on_each_pair's_order": {"agree": 6, "disagree": 0}, "mean_difference": 10.4, "mean_absolute_difference_as_percent_of_the_mean_size": 13.8, "mean_absolute_difference_in_changes_between_members_as_percent_of_their_mean_size": 12.1}, "PBEsol against r²SCAN+rVV10": {"on_each_member's_sign": {"agree": 4, "disagree": 0}, "on_each_pair's_order": {"agree": 6, "disagree": 0}, "mean_difference": -17.1, "mean_absolute_difference_as_percent_of_the_mean_size": 10.5, "mean_absolute_difference_in_changes_between_members_as_percent_of_their_mean_size": 8.5}, "LDA against r²SCAN+rVV10": {"on_each_member's_sign": {"agree": 4, "disagree": 0}, "on_each_pair's_order": {"agree": 6, "disagree": 0}, "mean_difference": -132.0, "mean_absolute_difference_as_percent_of_the_mean_size": 79.8, "mean_absolute_difference_in_changes_between_members_as_percent_of_their_mean_size": 24.4}, "one-shot HSE06 against r²SCAN+rVV10": {"on_each_member's_sign": {"agree": 3, "disagree": 1}, "on_each_pair's_order": {"agree": 6, "disagree": 0}, "mean_difference": 59.2, "mean_absolute_difference_as_percent_of_the_mean_size": 42.4, "mean_absolute_difference_in_changes_between_members_as_percent_of_their_mean_size": 27.1}, "HSE06 against r²SCAN+rVV10": {"on_each_member's_sign": {"agree": 3, "disagree": 1}, "on_each_pair's_order": {"agree": 6, "disagree": 0}, "mean_difference": 57.5, "mean_absolute_difference_as_percent_of_the_mean_size": 41.8, "mean_absolute_difference_in_changes_between_members_as_percent_of_their_mean_size": 26.7}}}, {"quantity": "the film's gap, in eV", "methods_and_checks": ["Single points, in VASP unless another code is named, on r²SCAN+rVV10 structures that the learned potential PET-MAD searched, at 0 K with static nuclei. One-shot HSE06 is HSE06's energy and levels on r²SCAN+rVV10's orbitals, without self-consistency. The crystals' ionisation energies in HSE06, one-shot or self-consistent, against 9 from photoemission on oxides and GaN: 7% off on average (our mark is 10%), and 3 are too large in size; the changes between them are 71% off (mark 50%), and 24 of 27 go the right way. This missed our marks. A search with twice the effort, from another seed, found a lower form, by over 0.02 J/m², in 3 of 34 films with an ending or moved ions that keep their phase. The largest gain was 0.09 J/m², or 8% of their mean surface energy. The records give the forms so found, but a film with no such start may have missed as much. With hydrogen on the faces, the levels depend on which of several nearly tied arrangements is lowest. In 33 of our first 94 watered films with several forms, those within 0.1 eV of each other differed by over 0.5 eV in the vacuum's step, and by up to 1.9 eV, or 30% of an ionisation energy. One-shot gaps are wider than self-consistent ones by 10% in TiO2, 32% in CeO2, and within 5% of them in our other compounds that had both."], "members": [{"member": "n = 1", "r²SCAN+rVV10": 4.51, "one-shot HSE06": 5.69, "HSE06": 5.62}, {"member": "n = 2", "r²SCAN+rVV10": 4.63, "one-shot HSE06": 5.38, "HSE06": 5.23}, {"member": "n = 3", "note": "The first empty level of the film lies so near the vacuum's that it may be a state of the vacuum. Some of its molecules are on no cation, and its levels depend on how those are turned, so they aren't compared."}, {"member": "n = 4", "note": "Some of its molecules are on no cation, and its levels depend on how those are turned, so they aren't compared."}], "agreement": {"margin": 0.05, "all methods": {"on_each_member's_sign": {"agree": 2, "disagree": 0}, "on_each_pair's_order": {"agree": 0, "disagree": 1}}, "one-shot HSE06 against r²SCAN+rVV10": {"on_each_member's_sign": {"agree": 2, "disagree": 0}, "on_each_pair's_order": {"agree": 0, "disagree": 1}, "mean_difference": 0.965, "mean_absolute_difference_as_percent_of_the_mean_size": 21.1, "mean_absolute_difference_in_changes_between_members_as_percent_of_their_mean_size": 358.3}, "HSE06 against r²SCAN+rVV10": {"on_each_member's_sign": {"agree": 2, "disagree": 0}, "on_each_pair's_order": {"agree": 0, "disagree": 1}, "mean_difference": 0.855, "mean_absolute_difference_as_percent_of_the_mean_size": 18.7, "mean_absolute_difference_in_changes_between_members_as_percent_of_their_mean_size": 425.0}}}, {"quantity": "the crystal's ionisation energy through the film's faces, as their mean, in eV", "methods_and_checks": ["Single points, in VASP unless another code is named, on r²SCAN+rVV10 structures that the learned potential PET-MAD searched, at 0 K with static nuclei. One-shot HSE06 is HSE06's energy and levels on r²SCAN+rVV10's orbitals, without self-consistency. The crystals' ionisation energies in HSE06, one-shot or self-consistent, against 9 from photoemission on oxides and GaN: 7% off on average (our mark is 10%), and 3 are too large in size; the changes between them are 71% off (mark 50%), and 24 of 27 go the right way. This missed our marks. A search with twice the effort, from another seed, found a lower form, by over 0.02 J/m², in 3 of 34 films with an ending or moved ions that keep their phase. The largest gain was 0.09 J/m², or 8% of their mean surface energy. The records give the forms so found, but a film with no such start may have missed as much. With hydrogen on the faces, the levels depend on which of several nearly tied arrangements is lowest. In 33 of our first 94 watered films with several forms, those within 0.1 eV of each other differed by over 0.5 eV in the vacuum's step, and by up to 1.9 eV, or 30% of an ionisation energy. One-shot gaps are wider than self-consistent ones by 10% in TiO2, 32% in CeO2, and within 5% of them in our other compounds that had both."], "members": [{"member": "n = 1", "r²SCAN+rVV10": 6.32, "one-shot HSE06": 7.08, "HSE06": 7.05}, {"member": "n = 2", "r²SCAN+rVV10": 5.71, "one-shot HSE06": 6.47, "HSE06": 6.44}, {"member": "n = 3", "note": "The first empty level of the film lies so near the vacuum's that it may be a state of the vacuum. Some of its molecules are on no cation, and its levels depend on how those are turned, so they aren't compared."}, {"member": "n = 4", "note": "Some of its molecules are on no cation, and its levels depend on how those are turned, so they aren't compared."}], "agreement": {"margin": 0.05, "all methods": {"on_each_member's_sign": {"agree": 2, "disagree": 0}, "on_each_pair's_order": {"agree": 1, "disagree": 0}}, "one-shot HSE06 against r²SCAN+rVV10": {"on_each_member's_sign": {"agree": 2, "disagree": 0}, "on_each_pair's_order": {"agree": 1, "disagree": 0}, "mean_difference": 0.76, "mean_absolute_difference_as_percent_of_the_mean_size": 12.6, "mean_absolute_difference_in_changes_between_members_as_percent_of_their_mean_size": 0.0}, "HSE06 against r²SCAN+rVV10": {"on_each_member's_sign": {"agree": 2, "disagree": 0}, "on_each_pair's_order": {"agree": 1, "disagree": 0}, "mean_difference": 0.73, "mean_absolute_difference_as_percent_of_the_mean_size": 12.1, "mean_absolute_difference_in_changes_between_members_as_percent_of_their_mean_size": 0.0}}}, {"quantity": "the mean surface stress, in N/m", "methods_and_checks": ["Single points, in VASP unless another code is named, on r²SCAN+rVV10 structures that the learned potential PET-MAD searched, at 0 K with static nuclei. One-shot HSE06 is HSE06's energy and levels on r²SCAN+rVV10's orbitals, without self-consistency. It hasn't been checked against measurements. A search with twice the effort, from another seed, found a lower form, by over 0.02 J/m², in 3 of 34 films with an ending or moved ions that keep their phase. The largest gain was 0.09 J/m², or 8% of their mean surface energy. The records give the forms so found, but a film with no such start may have missed as much."], "members": [{"member": "n = 1", "r²SCAN+rVV10": 0.19}, {"member": "n = 2", "r²SCAN+rVV10": -0.67}, {"member": "n = 3", "note": "The first empty level of the film lies so near the vacuum's that it may be a state of the vacuum. Some of its molecules are on no cation, and its levels depend on how those are turned, so they aren't compared.", "r²SCAN+rVV10": -0.87}, {"member": "n = 4", "note": "Some of its molecules are on no cation, and its levels depend on how those are turned, so they aren't compared.", "r²SCAN+rVV10": -0.53}]}, {"quantity": "the vacuum's level beside the polarisation's negative face, over that beside its positive one, in eV", "methods_and_checks": ["Single points, in VASP unless another code is named, on r²SCAN+rVV10 structures that the learned potential PET-MAD searched, at 0 K with static nuclei. One-shot HSE06 is HSE06's energy and levels on r²SCAN+rVV10's orbitals, without self-consistency. It hasn't been checked against measurements. A search with twice the effort, from another seed, found a lower form, by over 0.02 J/m², in 3 of 34 films with an ending or moved ions that keep their phase. The largest gain was 0.09 J/m², or 8% of their mean surface energy. The records give the forms so found, but a film with no such start may have missed as much. With hydrogen on the faces, the levels depend on which of several nearly tied arrangements is lowest. In 33 of our first 94 watered films with several forms, those within 0.1 eV of each other differed by over 0.5 eV in the vacuum's step, and by up to 1.9 eV, or 30% of an ionisation energy."], "members": [{"member": "n = 1", "r²SCAN+rVV10": -1.23, "r²SCAN": -1.22, "PBEsol": -1.25, "LDA": -1.3}, {"member": "n = 2", "r²SCAN+rVV10": -0.74, "r²SCAN": -0.75, "PBEsol": -0.69, "LDA": -0.67}], "agreement": {"margin": 0.05, "all methods": {"on_each_member's_sign": {"agree": 2, "disagree": 0}, "on_each_pair's_order": {"agree": 1, "disagree": 0}}, "r²SCAN against r²SCAN+rVV10": {"on_each_member's_sign": {"agree": 2, "disagree": 0}, "on_each_pair's_order": {"agree": 1, "disagree": 0}, "mean_difference": 0.0, "mean_absolute_difference_as_percent_of_the_mean_size": 1.0, "mean_absolute_difference_in_changes_between_members_as_percent_of_their_mean_size": 4.1}, "PBEsol against r²SCAN+rVV10": {"on_each_member's_sign": {"agree": 2, "disagree": 0}, "on_each_pair's_order": {"agree": 1, "disagree": 0}, "mean_difference": 0.015, "mean_absolute_difference_as_percent_of_the_mean_size": 3.6, "mean_absolute_difference_in_changes_between_members_as_percent_of_their_mean_size": 14.3}, "LDA against r²SCAN+rVV10": {"on_each_member's_sign": {"agree": 2, "disagree": 0}, "on_each_pair's_order": {"agree": 1, "disagree": 0}, "mean_difference": 0.0, "mean_absolute_difference_as_percent_of_the_mean_size": 7.1, "mean_absolute_difference_in_changes_between_members_as_percent_of_their_mean_size": 28.6}}}, {"quantity": "the polar shift in the film's middle, as a percentage of the crystal's", "methods_and_checks": ["Single points, in VASP unless another code is named, on r²SCAN+rVV10 structures that the learned potential PET-MAD searched, at 0 K with static nuclei. One-shot HSE06 is HSE06's energy and levels on r²SCAN+rVV10's orbitals, without self-consistency. It hasn't been checked against measurements. A search with twice the effort, from another seed, found a lower form, by over 0.02 J/m², in 3 of 34 films with an ending or moved ions that keep their phase. The largest gain was 0.09 J/m², or 8% of their mean surface energy. The records give the forms so found, but a film with no such start may have missed as much. With hydrogen on the faces, the levels depend on which of several nearly tied arrangements is lowest. In 33 of our first 94 watered films with several forms, those within 0.1 eV of each other differed by over 0.5 eV in the vacuum's step, and by up to 1.9 eV, or 30% of an ionisation energy."], "members": [{"member": "n = 1", "r²SCAN+rVV10": 110.0}, {"member": "n = 2", "r²SCAN+rVV10": 108.0}, {"member": "n = 3", "note": "The first empty level of the film lies so near the vacuum's that it may be a state of the vacuum. Some of its molecules are on no cation, and its levels depend on how those are turned, so they aren't compared.", "r²SCAN+rVV10": 109.0}, {"member": "n = 4", "note": "Some of its molecules are on no cation, and its levels depend on how those are turned, so they aren't compared.", "r²SCAN+rVV10": 109.0}]}]}